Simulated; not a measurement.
{"formula": "Ba3CoRu2O9", "space_group": "Cmcm", "property": "electric field gradients and quadrupole couplings", "method": {"name": "r²SCAN+U (U = 2.3 eV on Co)", "program": "dft", "known_error": "In our tests on 74 crystals, none a known magnet or with a U, 83 quadrupole couplings lay typically 10% from the measured ones, but small ones can be far off, and in four salts with nearly degenerate d orbitals Fe's Mössbauer splittings were mostly 1.6 to 3 times too large."}, "notes": ["The gradients are for atoms at rest. Vzz is the tensor's principal value of largest size. A coupling is the size of eQVzz/h, for the isotope's tabulated quadrupole moment Q (Stone, IAEA, INDC(NDS)-0833, 2021). A site's number counts its element's sites in the structure's order.", "The gradients are those of the magnetic state, whose order, uneven filling of the orbitals or slight distortion can give a site a gradient or an asymmetry that the structure's symmetry forbids. Where it makes a site's atoms differ, the largest is given. An NQR line leaves out the hyperfine field of that order, which would split it.", "The remaining notes are on the crystal's structure and ground state.", "The crystal's structure is within 0.1 Å of space group P6_3/mmc.", "r²SCAN+U can choose the wrong magnetic order, or give one to a crystal that really has none.", "With a U, an order of the d orbitals can distort a crystal far more than it really does."], "caution": "Some of these results are doubtful; see the notes after them.", "structure": {"cell": {"a": 5.778, "b": 9.979, "c": 14.2}, "sites": [["Ba", "4c", 0, 0.0026, 0.25], ["Ba", "8f", 0, 0.3352, 0.0892], ["Co", "4a", 0, 0, 0], ["Ru", "8f", 0, 0.331, 0.6543], ["O", "4c", 0, 0.5184, 0.25], ["O", "8f", 0, 0.1671, 0.5855], ["O", "8g", 0.2266, 0.7435, 0.25], ["O", "16h", 0.2409, 0.4113, 0.5824]], "relaxed_in": "r²SCAN+U (U = 2.3 eV on Co)", "starting_structure": "a calculated one from the Materials Project"}, "values": {"sites": {"Ba1": {"Vzz_1e21_V_per_m2": 1.39, "asymmetry": 0.83, "isotope": "137Ba", "quadrupole_coupling_size_MHz": 7.95, "highest_NQR_line_MHz": 4.41}, "Ba2": {"Vzz_1e21_V_per_m2": 3.34, "asymmetry": 0.25, "isotope": "137Ba", "quadrupole_coupling_size_MHz": 19.1, "highest_NQR_line_MHz": 9.64}, "Co": {"Vzz_1e21_V_per_m2": 8.32, "asymmetry": 0.92, "Vzz_axis": "at 49° to its shortest bond (to O)", "isotope": "59Co", "quadrupole_coupling_size_MHz": 84.5, "highest_NQR_line_MHz": 16.5}, "Ru": {"Vzz_1e21_V_per_m2": -0.91, "asymmetry": 0.31, "isotope": "101Ru", "quadrupole_coupling_size_MHz": 10.1, "highest_NQR_line_MHz": 2.97}, "O1": {"Vzz_1e21_V_per_m2": -6.6, "asymmetry": 0.15, "isotope": "17O", "quadrupole_coupling_size_MHz": 4.09, "highest_NQR_line_MHz": 1.22}, "O2": {"Vzz_1e21_V_per_m2": 7.71, "asymmetry": 0.09, "isotope": "17O", "quadrupole_coupling_size_MHz": 4.77, "highest_NQR_line_MHz": 1.43}, "O3": {"Vzz_1e21_V_per_m2": -6.42, "asymmetry": 0.15, "isotope": "17O", "quadrupole_coupling_size_MHz": 3.97, "highest_NQR_line_MHz": 1.19}, "O4": {"Vzz_1e21_V_per_m2": 7.62, "asymmetry": 0.1, "isotope": "17O", "quadrupole_coupling_size_MHz": 4.71, "highest_NQR_line_MHz": 1.41}}}, "ground_state": {"method": "r²SCAN+U", "program": "dft", "energy_above_hull_meV_per_atom": 0, "magnetic_order": "antiferromagnetic"}, "notes_on_the_results": {"notes": ["By Löwdin's projections, Co's d orbitals hold 7.18 electrons, and dxy + dx²−y² − (dxz + dyz)/2 − dz² is +0.30, with z along the axis of Vzz. These counts move charge from anions to cations, so they compare only between sites with like neighbours, and to about 0.03 electron. A positive imbalance makes Vzz more positive, but uneven p orbitals, which aren't counted, often outweigh it.", "Where the asymmetry is near 1, Vzz's sign and axis say little.", "The remaining notes are on the crystal's structure and ground state.", "The crystal's relaxation began in space group P6_3/mmc with 30 atoms in the primitive cell, and didn't keep that symmetry.", "The electrons with a U may settle in several states, and this is the lowest that a search found in this cell.", "The crystal has moments on Ru, which has no U, and in our tests on such compounds the gap in r²SCAN+U was typically a third of HSE06's.", "The ground state leaves out spin–orbit coupling, which is strong on Ru, and can change or remove the moments, and with them the order and any gap."]}, "run_times": {"this_property": ["r²SCAN+U single point with electric field gradients (60 atoms, 72 k-points, spin-polarised): 4.0 min on 16 vCPUs (AMD EPYC).", "r²SCAN+U single point (60 atoms, 72 k-points, spin-polarised): 3.6 min on 16 vCPUs (AMD EPYC).", "Together these used 2.0 vCPU-hours."]}}